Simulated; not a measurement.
{"formula": "CuNi(SO4)2", "space_group": "P2_1/c", "property": "relaxed structure and formation energy", "method": {"name": "r²SCAN+U (U = 3 eV on Cu and 2.4 eV on Ni)", "program": "dft", "known_error": "On oxides, oxysalts and halides of mono- and divalent Cu in our tests, each left out of the fit of its elements' energies, it missed measured formation enthalpies by 0.02 eV per atom on average. Its competing phases and elements may have used one too. Put on one zero, their energies agreed within 0.13 meV per atom in nine of ten, but about one magnetic run in fifty ended in another state."}, "notes": ["A learned potential took the relaxation's first steps, and DFT finished it. No distortion of lower symmetry was looked for, except any that an order of spins or orbitals brings, so the crystal may be unstable against one.", "The hull is built from a list of measured and predicted phases of these elements, in the same method. Most of those were relaxed by a learned potential and then loosely by DFT, which in a few left the potential's cell as it was.", "The energies of the metals with a U, and of O₂, F₂ and Cl₂, each have a shift that is fitted to measured formation enthalpies.", "A label such as O1 counts that element's sites, in the structure's order.", "Through its 6 O, Cu shares edges with 2 Ni, and corners with 6 S. Through its 6 O, Ni shares edges with 2 Cu, and corners with 6 S. Through its 4 O, S shares corners with 3 Cu and 3 Ni.", "Our list of phases has no other structure of this formula, so none was compared.", "In our tests on ten oxides and oxychlorides of divalent Cu, the gap in r²SCAN with a U missed measured ones by 0.4 eV on average, and was from 1.0 too narrow to 0.4 too wide.", "r²SCAN+U can choose the wrong magnetic order, or give one to a crystal that really has none.", "Where Cu is beyond divalent, the gap and the moments can be false: r²SCAN with a U gave both to LaCuO₃, whose films are paramagnetic metals (Wang et al., arXiv:2504.07369, 2025)."], "caution": "Some of these results are doubtful; see the notes after them.", "structure": {"cell": {"a": 4.821, "b": 8.432, "c": 7.878, "beta": 122.42}, "sites": [["Cu", "2a", 0, 0, 0], ["Ni", "2d", 0.5, 0, 0.5], ["S", "4e", 0.1924, 0.1819, 0.7276], ["O", "4e", 0.1218, 0.6371, 0.951], ["O", "4e", 0.1906, 0.1385, 0.2446], ["O", "4e", 0.244, 0.1194, 0.9167], ["O", "4e", 0.4705, 0.1328, 0.7118]], "relaxed_in": "r²SCAN+U (U = 3 eV on Cu and 2.4 eV on Ni)", "before_relaxation": {"source": "a guess, made by putting other elements into another crystal's structure, and relaxing or resizing it with learned potentials", "space_group": "P2_1/c", "cell": {"a": 4.861, "b": 8.398, "c": 7.876, "beta": 121.8}, "sites": [["Cu", "2a", 0, 0, 0], ["Ni", "2d", 0.5, 0, 0.5], ["S", "4e", 0.1822, 0.183, 0.723], ["O", "4e", 0.1324, 0.6438, 0.9525], ["O", "4e", 0.1928, 0.1365, 0.2425], ["O", "4e", 0.2307, 0.1227, 0.9118], ["O", "4e", 0.4487, 0.1263, 0.704]]}}, "values": {"formation_energy_eV_per_atom": -1.434, "energy_above_hull_meV_per_atom": 0, "band_gap_eV": 2.19, "gap_is_direct": false, "least_direct_gap_eV": 2.22, "density_g_per_cm3": 3.86, "volume_Å3_per_atom": 11.26, "magnetic_order": "antiferromagnetic", "kind_of_order_is_decided_in_this_method": true, "net_moment_μB_per_formula_unit": 0.0, "dimensions_of_bonding": 3, "is_polar": false, "nearest_neighbours_Å": {"S–O": 1.46, "Cu–O": 1.91, "Ni–O": 2.01}, "neighbours": {"Cu": "6 O (2 at 1.91, 2 at 2.01 and 2 at 2.59 Å)", "Ni": "6 O (2 at 2.01, 2 at 2.08 and 2 at 2.10 Å) [NiO₆ octahedron, angles 81 to 99°]", "S": "4 O (1 at 1.46, 2 at 1.47 and 1 at 1.52 Å)", "O1": "1 S at 1.46 Å and 1 Ni at 2.01 Å (S–O–Ni 134°)", "O2": "1 S at 1.52 Å, 1 Cu at 2.01 Å and 1 Ni at 2.10 Å", "O3": "1 S at 1.47 Å and 1 Cu at 1.91 Å (S–O–Cu 137°)", "O4": "1 S at 1.47 Å, 1 Ni at 2.08 Å (S–O–Ni 133°) and 1 Cu at 2.59 Å"}, "shortest_distances_of_other_pairs_Å": {"Cu–Ni": 3.34}, "lowest_mixture_of_other_formulas": [{"formula": "CuSO4", "space_group": "Pnma", "share_of_atoms": 0.5, "formation_energy_eV_per_atom": -1.33, "structure_is_from": "the Materials Project"}, {"formula": "NiSO4", "space_group": "Cmcm", "share_of_atoms": 0.5, "formation_energy_eV_per_atom": -1.521, "structure_is_from": "the Materials Project"}], "energy_above_that_mixture_meV_per_atom": -8}, "notes_on_the_results": {"notes": ["The formation energy is relative to Cu's fitted energy, Ni's fitted energy, orthorhombic S₈ and O₂'s fitted energy.", "Occupations of the d shells' natural orbitals, out of 1 for each spin, with U = 3 eV on Cu and 2.4 eV on Ni: Cu, majority 1.00 × 2, 0.99 × 3 and minority 1.00 × 2, 0.99 × 2, 0.28; Ni, majority 1.00 × 3, 0.99 × 2 and minority 1.00 × 3, 0.12, 0.11.", "The electrons with a U may settle in several states, and this is the lowest that a search found in this cell.", "The band gap is indirect, from the zone-boundary point k = (0.5, 0.5, −0.5) to the zone-boundary point k = (0, 0.5, 0.5). The least direct gap lies at the zone-boundary point k = (0.5, 0.5, −0.5). Here k is in the reciprocal axes of the conventional cell."]}, "run_times": {"relaxation_and_ground_state": ["The learned potential PET-OMat, first guess at the structure, which DFT may not use (24 atoms): 13 s on 4 vCPUs (AMD EPYC).", "r²SCAN+U single point, 7 runs (24 atoms): from 19 s (36 k-points, light settings) to 33 s (36 k-points, spin-polarised) on 4 vCPUs (AMD EPYC), summing to 3.1 min.", "r²SCAN+U single point, 23 runs (spin-polarised): from 10 s (24 atoms, 36 k-points, light settings) to 44 s (24 atoms, 144 k-points) on 16 vCPUs (AMD EPYC), summing to 7.5 min.", "r²SCAN+U search for the lowest filling of the orbitals, 2 runs (24 atoms, 12 k-points, spin-polarised, light settings): 19 to 66 s each on 4 vCPUs (AMD EPYC).", "r²SCAN+U relaxation (24 atoms, 36 k-points, spin-polarised, 7 steps): 17 s on 16 vCPUs (AMD EPYC).", "r²SCAN+U single point with band energies, 2 runs (24 atoms, 144 k-points, spin-polarised): 29 s (bands at 18 k-points) and 65 s (bands at 101 k-points) on 16 vCPUs (AMD EPYC).", "Together these used 2.8 vCPU-hours."]}}